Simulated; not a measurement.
{"material": "Fm-3m TaN(100) on I4/mcm Zr₂Ni(101)", "family": "joints between two conductors", "design": {"substrate": "Zr2Ni", "film": "TaN Fm-3m", "fit": 1}, "method": "One abrupt interface between two stoichiometric slabs in vacuum, at 0 K, with the film strained to the substrate. Indices are on the axes of each space group's standard setting. Each crystal was relaxed beforehand in r²SCAN+rVV10 in VASP. The learned potential PET-MAD ranked its faces and endings, and with D3 chose the arrangement, and but for magnetic metals and some other magnets set the film's thinning and inner displacements and each slab's far face, which DFT holds as they are. r²SCAN+rVV10 in our DFT code (PAW, 480 eV, dipole correction) relaxed up to 6 Å on each side of the interface, and the same atoms of each slab alone, for up to three pairs of endings. The values are those of the pair with the highest work of separation less the cost of its two cuts, which is the potential's less what the bare slabs gain in DFT.", "check_against_measurements": {"summary": "The works were compared with published values for 30 pairs. The 6 pairs of solid elements, whose values rest on estimated surface energies, were 0.27 J/m² off (root mean square), but the 24 of a metal on a carbide, nitride or boride, mostly measured as liquid drops and then raised by 28% (the median by which the solid metals' calculated surface energies exceed their liquids' measured surface tensions), were 1.3 J/m² too high on average, and their differences hardly beat predicting none (1.15 against 1.26 J/m²). The work functions of 41 faces, nearly all of elements, were 0.31 eV off, and 0.11 eV too low on average. Works between other compounds, and the distance, are unchecked. About a fifth of the library was added after this comparison: most of its magnets, ordered alloys and semimetals, every crystal of over 24 atoms, and those with Pr, Nd or a noble gas.", "properties": {"work of separation": {"bar": "missed, with an error in a change of 1.18 J/m², against a bar of 0.45 and 1.44 for predicting no change", "least_change_taken_as_resolved": "1.45 J/m²"}, "contact potential": {"bar": "missed, with an error in a change of 0.41 eV, against a bar of 0.30 and 0.82 for predicting no change", "least_change_taken_as_resolved": "0.45 eV"}}}, "warnings": ["Nothing tests how far the two crystals would react in time, or whether this interface could be grown. Other faces, endings or oxygen contents can give very different values."], "substrate": {"formula": "Zr2Ni", "space_group": "I4/mcm", "lattice_lengths_A": [6.451, 6.451, 5.235], "face": "(101)", "cells_in_the_ending": 1, "outer_planes_before_relaxing": "Zr, Ni at 0.3 Å, Zr at 0.7 Å, Zr at 2.0 Å", "on_the_relaxed_bare_face": "each element's outermost atom lies at a depth of 0.0 Å for Zr and 0.4 Å for Ni", "bare_work_function_eV": 3.6}, "film": {"formula": "TaN", "space_group": "Fm-3m", "lattice_lengths_A": [4.389, 4.389, 4.389], "face": "(100)", "cells_in_the_ending": 1, "outer_planes_before_relaxing": "TaN, TaN at 2.2 Å", "on_the_relaxed_bare_face": "each element's outermost atom lies at a depth of 0.0 Å for N and 0.5 Å for Ta", "note": "The lattice lengths are the unstrained crystal's, and the bare levels the strained film's.", "bare_work_function_eV": 2.99}, "fit": "8 cells of TaN(100) on 3 of Zr₂Ni(101), with [01-1] along [010], in 80.4 Å² and 150 atoms; the film is strained by +3.9% and +0.4% in the plane and −0.6% along its normal", "values": {"work_of_separation_J_per_m2": 3.48, "shortest_distance_across_A": 2.15, "contact_potential_eV": -0.61}, "standard_errors": {}, "definitions": {"work_of_separation_J_per_m2": "The energy to part the interface into two relaxed slabs, with the film still strained.", "shortest_distance_across_A": "The shortest distance between an atom of the substrate and one of the film.", "contact_potential_eV": "The film's work function less the substrate's, on the bare faces that join."}, "search": ["the learned potential PET-MAD, with D3's dispersion, relaxed 32 placings, and has a work of separation of 3.49 J/m² for this one", "Zr₂Ni ends, before relaxing and in one cell of its face, in Zr, Ni at 0.3 Å, Zr at 0.7 Å, Zr at 2.0 Å", "TaN ends, before relaxing and in one cell of its face, in TaN, TaN at 2.2 Å"], "other_endings": [], "bonding": "shortest distance across 2.15 Å (N–Zr, the film's atom first); contacts within 1.17 times their covalent radii and 0.7 Å of both atoms' shortest: N–Zr 8.7 per nm² at 2.15–2.73 Å, N–Ni 1.2 per nm² at 2.24 Å, Ta–Ni 5.0 per nm² at 2.59–3.01 Å, Ta–Zr 3.7 per nm² at 2.84–3.05 Å", "structure": {"cell_A": [[-3.956, 5.095, 0.0], [-7.865, -10.19, 0.0], [0.0, 0.0, 38.4]], "symbols": "Zr Ni Zr Zr Ni Zr Zr Ni Zr Zr Ni Zr Zr Ni Zr Zr Ni Zr Zr Ni Zr Zr Ni Zr Zr Ni Zr Zr Ni Zr Zr Ni Zr Zr Ni Zr Zr Ni Zr Zr Ni Zr Zr Ni Zr Zr Ni Zr Zr Ni Zr Zr Ni Zr Ta N Ta N Ta N Ta N Ta N Ta N Ta N Ta N Ta N Ta N Ta N Ta N Ta N Ta N Ta N Ta N Ta N Ta N Ta N Ta N Ta N Ta N Ta N Ta N Ta N Ta N Ta N Ta N Ta N Ta N Ta N Ta N Ta N Ta N Ta N Ta N Ta N Ta N Ta N Ta N Ta N Ta N Ta N Ta N Ta N Ta N Ta N Ta N", "substrate_atoms": 54, "positions_from_the_learned_potential_A": [[-1.91, -0.23, 7.35], [-5.9, -4.69, 7.67], [-4.63, -2.26, 7.96], [-6.03, 2.16, 9.25], [-0.78, -0.6, 9.58], [-4.67, -4.95, 9.92], [-4.64, -2.28, 11.27], [-2.02, -1.57, 11.65], [-5.94, 0.8, 11.99], [-4.66, -4.97, 13.28], [-3.32, -2.53, 13.65], [-4.63, 3.28, 14.03], [-5.97, 0.85, 15.22], [-4.64, -3.52, 15.65], [-3.26, -1.18, 16.04], [-4.79, 3.2, 17.79], [-5.97, -4.64, 17.62], [-3.43, -3.87, 17.89], [-8.47, -5.33, 7.35], [-4.59, 0.41, 7.67], [-3.32, 2.84, 7.96], [-8.64, -8.03, 9.25], [-7.34, -5.69, 9.58], [-3.37, 0.15, 9.92], [-3.34, 2.82, 11.27], [-8.59, -6.66, 11.65], [-0.68, 0.8, 11.99], [-3.32, 0.18, 13.31], [-1.99, 2.56, 13.7], [-7.26, -7.01, 14.05], [-0.64, 0.8, 15.47], [-3.31, 1.6, 15.65], [-9.88, -6.29, 16.1], [-7.29, -7.1, 17.55], [-4.72, 0.62, 17.43], [-2.22, 1.14, 18.01], [-7.17, -0.23, 7.35], [-11.15, -4.69, 7.67], [-5.93, -7.35, 7.96], [-7.34, -2.94, 9.25], [-6.04, -0.6, 9.58], [-9.93, -4.95, 9.92], [-5.95, -7.37, 11.27], [-7.28, -1.57, 11.65], [-7.25, -4.29, 11.99], [-9.91, -4.95, 13.33], [-8.57, -2.57, 13.7], [-5.94, -1.85, 14.01], [-7.2, -4.31, 15.33], [-9.84, -3.55, 15.78], [-8.51, -1.21, 16.05], [-5.77, -1.69, 17.74], [-10.94, -4.67, 17.92], [-8.35, -3.64, 18.04], [-3.12, 0.8, 30.73], [-0.89, 0.47, 31.05], [-0.74, 0.3, 28.8], [-2.96, 0.6, 28.63], [-3.11, 0.8, 26.48], [-0.9, 0.51, 26.58], [-0.63, 0.19, 24.42], [-2.82, 0.45, 24.37], [-3.13, 0.55, 22.21], [-0.9, 0.37, 22.29], [-0.57, 0.24, 20.14], [-2.84, 0.64, 20.13], [-5.1, 3.34, 30.73], [-2.87, 3.02, 31.05], [-2.72, 2.84, 28.8], [-4.93, 3.15, 28.63], [-5.09, 3.35, 26.48], [-2.88, 3.05, 26.58], [-2.87, 2.7, 24.42], [-5.11, 3.1, 24.32], [-4.85, 3.21, 22.15], [-2.7, 2.72, 22.24], [-2.69, 3.06, 20.09], [-4.94, 3.13, 20.03], [-5.58, -1.11, 30.73], [-3.35, -1.44, 31.05], [-3.21, -1.62, 28.8], [-5.42, -1.31, 28.63], [-5.57, -1.11, 26.48], [-3.36, -1.41, 26.58], [-3.38, -1.71, 24.36], [-5.62, -1.35, 24.31], [-5.32, -1.23, 22.13], [-3.09, -1.67, 22.11], [-3.3, -1.54, 19.84], [-5.56, -1.42, 20.0], [-3.6, -3.66, 30.73], [-5.33, 1.11, 31.05], [-5.18, 0.93, 28.8], [-3.44, -3.86, 28.63], [-3.59, -3.66, 26.48], [-5.34, 1.14, 26.58], [-5.07, 0.84, 24.37], [-3.32, -3.99, 24.34], [-3.61, -3.8, 22.17], [-5.34, 1.05, 22.17], [-5.06, 0.74, 19.95], [-3.41, -3.88, 20.07], [-8.04, -3.03, 30.73], [-5.81, -3.35, 31.05], [-5.67, -3.53, 28.8], [-7.88, -3.22, 28.63], [-8.03, -3.02, 26.48], [-5.82, -3.32, 26.58], [-5.57, -3.63, 24.38], [-7.8, -3.3, 24.37], [-8.05, -3.04, 22.24], [-5.86, -3.39, 22.23], [-5.66, -3.65, 20.05], [-8.0, -3.27, 20.17], [-6.06, -5.57, 30.73], [-7.79, -0.8, 31.05], [-7.64, -0.98, 28.8], [-5.9, -5.77, 28.63], [-6.05, -5.57, 26.48], [-7.8, -0.77, 26.58], [-7.81, -1.05, 24.36], [-6.04, -5.87, 24.34], [-5.84, -5.67, 22.2], [-7.52, -0.91, 22.15], [-7.91, -1.01, 19.95], [-6.02, -5.88, 20.01], [-10.5, -4.94, 30.73], [-8.27, -5.26, 31.05], [-8.13, -5.44, 28.8], [-10.34, -5.13, 28.63], [-10.49, -4.93, 26.48], [-8.29, -5.23, 26.58], [-8.16, -5.49, 24.45], [-10.29, -5.29, 24.29], [-10.45, -5.17, 22.13], [-8.15, -5.33, 22.29], [-8.1, -5.63, 20.17], [-10.21, -5.07, 19.79], [-8.52, -7.48, 30.73], [-6.29, -7.81, 31.05], [-10.11, -2.89, 28.8], [-8.36, -7.68, 28.63], [-8.51, -7.48, 26.48], [-6.31, -7.77, 26.58], [-10.05, -3.04, 24.45], [-8.41, -7.73, 24.28], [-8.4, -7.65, 22.06], [-6.25, -7.96, 22.32], [-6.3, -8.06, 20.16], [-8.47, -7.73, 19.71]], "relaxed_positions_A": [[-1.91, -0.23, 7.35], [-5.9, -4.69, 7.67], [-4.63, -2.26, 7.96], [-6.03, 2.16, 9.25], [-0.78, -0.6, 9.58], [-4.67, -4.95, 9.92], [-4.64, -2.28, 11.27], [-2.02, -1.57, 11.65], [-5.94, 0.8, 11.99], [-4.67, -4.95, 13.3], [-3.34, -2.51, 13.67], [-4.62, 3.32, 14.0], [-6.01, 0.87, 15.22], [-4.69, -3.49, 15.69], [-3.27, -1.17, 16.04], [-4.74, 3.38, 17.8], [-6.04, -4.73, 17.77], [-3.43, -3.76, 17.93], [-8.47, -5.33, 7.35], [-4.59, 0.41, 7.67], [-3.32, 2.84, 7.96], [-8.64, -8.03, 9.25], [-7.34, -5.69, 9.58], [-3.37, 0.15, 9.92], [-3.34, 2.82, 11.27], [-8.59, -6.66, 11.65], [-0.68, 0.8, 11.99], [-3.33, 0.19, 13.3], [-1.99, 2.55, 13.67], [-7.25, -6.98, 14.03], [-0.68, 0.82, 15.46], [-3.39, 1.64, 15.59], [-9.89, -6.3, 16.04], [-7.51, -7.17, 17.55], [-4.77, 0.72, 17.42], [-2.36, 1.13, 17.97], [-7.17, -0.23, 7.35], [-11.15, -4.69, 7.67], [-5.93, -7.35, 7.96], [-7.34, -2.94, 9.25], [-6.04, -0.6, 9.58], [-9.93, -4.95, 9.92], [-5.95, -7.37, 11.27], [-7.28, -1.57, 11.65], [-7.25, -4.29, 11.99], [-9.9, -4.92, 13.32], [-8.55, -2.56, 13.72], [-5.96, -1.85, 14.02], [-7.21, -4.33, 15.39], [-9.83, -3.54, 15.75], [-8.54, -1.19, 16.09], [-5.79, -1.61, 17.74], [-10.96, -4.63, 17.81], [-8.37, -3.59, 18.04], [-3.01, 1.03, 30.75], [-0.78, 0.7, 31.07], [-0.63, 0.53, 28.82], [-2.84, 0.84, 28.66], [-3.0, 1.04, 26.5], [-0.79, 0.74, 26.6], [-0.52, 0.38, 24.49], [-2.74, 0.67, 24.33], [-3.0, 0.69, 22.17], [-0.75, 0.54, 22.3], [-0.46, 0.51, 20.13], [-2.72, 0.9, 20.1], [-4.98, 3.58, 30.75], [-2.76, 3.25, 31.07], [-2.61, 3.08, 28.82], [-4.82, 3.38, 28.66], [-4.98, 3.58, 26.5], [-2.77, 3.29, 26.6], [-2.57, 2.91, 24.49], [-4.84, 3.31, 24.31], [-4.71, 3.43, 22.11], [-2.59, 2.92, 22.23], [-2.52, 3.28, 20.05], [-4.81, 3.32, 20.01], [-5.47, -0.88, 30.75], [-3.24, -1.21, 31.07], [-3.09, -1.38, 28.82], [-5.3, -1.07, 28.66], [-5.46, -0.87, 26.5], [-3.25, -1.17, 26.6], [-3.15, -1.56, 24.45], [-5.36, -1.1, 24.31], [-5.2, -0.99, 22.11], [-2.99, -1.54, 22.17], [-3.22, -1.33, 19.92], [-5.47, -1.29, 19.96], [-3.49, -3.43, 30.75], [-5.22, 1.34, 31.07], [-5.07, 1.16, 28.82], [-3.33, -3.62, 28.66], [-3.48, -3.42, 26.5], [-5.23, 1.38, 26.6], [-4.94, 1.09, 24.43], [-3.21, -3.81, 24.35], [-3.46, -3.7, 22.18], [-5.16, 1.26, 22.21], [-4.98, 0.92, 20.0], [-3.31, -3.7, 20.07], [-7.93, -2.79, 30.75], [-5.7, -3.12, 31.07], [-5.56, -3.29, 28.82], [-7.77, -2.99, 28.66], [-7.92, -2.79, 26.5], [-5.71, -3.08, 26.6], [-5.39, -3.35, 24.45], [-7.66, -3.18, 24.37], [-7.87, -2.95, 22.24], [-5.65, -3.16, 22.3], [-5.57, -3.52, 20.16], [-7.88, -3.1, 20.14], [-5.95, -5.34, 30.75], [-7.68, -0.57, 31.07], [-7.53, -0.75, 28.82], [-5.79, -5.53, 28.66], [-5.94, -5.33, 26.5], [-7.69, -0.54, 26.6], [-7.58, -0.95, 24.49], [-5.8, -5.59, 24.34], [-5.72, -5.42, 22.19], [-7.45, -0.81, 22.26], [-7.69, -0.88, 20.05], [-5.75, -5.78, 19.96], [-10.39, -4.7, 30.75], [-8.16, -5.03, 31.07], [-8.02, -5.2, 28.82], [-10.23, -4.9, 28.66], [-10.38, -4.7, 26.5], [-8.17, -4.99, 26.6], [-7.98, -5.41, 24.51], [-10.17, -5.02, 24.28], [-10.32, -4.97, 22.12], [-8.06, -5.21, 22.32], [-7.74, -5.35, 20.18], [-9.99, -4.9, 19.81], [-8.41, -7.25, 30.75], [-6.18, -7.58, 31.07], [-9.99, -2.66, 28.82], [-8.25, -7.44, 28.66], [-8.4, -7.24, 26.5], [-6.2, -7.54, 26.6], [-9.88, -2.79, 24.5], [-8.2, -7.59, 24.29], [-8.29, -7.45, 22.1], [-6.06, -7.74, 22.34], [-6.19, -7.95, 20.19], [-8.28, -7.42, 19.79]], "largest_force_eV_per_A": 0.066}, "run_times": ["structure search with the learned potential PET-MAD and D3 (150 atoms): 177 s on 16 vCPUs (Intel Xeon).", "r²SCAN+rVV10 relaxation of a slab in our DFT code, 5 runs (54 to 150 atoms): 227 to 3,021 s each on 16 vCPUs (Intel Xeon).", "r²SCAN+rVV10 single point of a slab in our DFT code (150 atoms): 364 s on 60 vCPUs (Intel Xeon).", "r²SCAN+rVV10 single point of a slab in our DFT code, 2 runs (54 to 96 atoms): 115 to 178 s each on 16 vCPUs (Intel Xeon)."]}